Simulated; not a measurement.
{"formula": "FeSi", "space_group": "P2_13", "property": "sound speeds, the Debye temperature, and rough estimates of the thermal conductivity", "method": {"name": "Christoffel's equation for sound, starting from the crystal as relaxed in rVV10", "program": "VASP 6.6.1", "run_in": "rVV10", "by_quantity": ["Debye temperature, longitudinal speed of sound, transverse speed of sound: rVV10, from the elastic constants"], "in_general": "The elastic constants, from strained cells in the ground state's own method, give the speeds and the Debye temperature. Cahill's model gives the conductivity of a glass, and Slack's formula a rough one for the crystal, with no scattering calculated and the anharmonicity guessed from Poisson's ratio. In our test on 51 measured crystals, with r²SCAN's elastic constants, Slack's was typically off by a factor of 2.6, either way. The ground state's own program gives the stresses. Our own scripts fit the elastic constants to them, and apply the published formulas."}, "structure": {"cell": {"a": 4.466}, "sites": [["Fe", "4a", 0.1136, 0.1136, 0.1136], ["Si", "4a", 0.4092, 0.4092, 0.4092]], "relaxed_in": "rVV10", "starting_structure": "a calculated one from the Materials Project"}, "values": {"longitudinal_sound_speed_of_a_polycrystal_in_km/s": 7.98, "shear_sound_speed_of_a_polycrystal_in_km/s": 4.73, "Debye_mean_of_the_sound_speeds_in_km/s": 5.23, "highest_sound_speed_in_any_direction_in_km/s": 8.14, "lowest_sound_speed_in_any_direction_in_km/s": 4.46, "acoustic_impedance_of_a_polycrystal_in_MRayl": 50.0, "Debye_temperature_from_the_elastic_constants_in_K": 698, "least_lattice_thermal_conductivity_at_300_K_by_Cahill's_model_in_W/(m_K)": 1.45, "lattice_thermal_conductivity_at_300_K_by_Slack's_formula_in_W/(m_K)": 43.5}, "notes_on_the_results": {"notes": ["Sound, from the elastic constants by VASP's rVV10: in a polycrystal 7.98 km/s lengthwise and 4.73 in shear, from a bulk modulus of 212 GPa, a shear modulus of 140 GPa and a density of 6.26 g/cm³. Its acoustic impedance is 50.0 MRayl.", "The three waves' speeds in km/s are 7.77, 4.92 and 4.92 along a. Over all directions they range from 4.46 to 8.14.", "Debye temperature: 698 K, from a mean speed of 5.23 km/s, which is over the single crystal's directions and weights the slowest waves most.", "Cahill's model gives 1.45 W/(m K) at 300 K for the conductivity that its lattice would have as a glass, which is roughly the least that it could have.", "Slack's formula gives 44 W/(m K) at 300 K, for 8 atoms in the primitive cell and a Grüneisen parameter of 1.41, which is only guessed from Poisson's ratio, 0.23. No scattering of phonons was calculated."]}, "run_times": {"this_calculation": ["The learned potential PET-OMat, finite-difference Hessian to precondition DFT's relaxation, 2 runs (8 atoms): 9 s each on 4 vCPUs (AMD EPYC).", "VASP, rVV10 relaxation in a fixed cell for the elastic constants, 2 runs (8 atoms, 15×15×15 k-mesh, 3 steps): 28 min each on 16 vCPUs (Intel Xeon).", "Together these used 15 vCPU-hours."]}}